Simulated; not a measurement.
{"step": "Ga• + H₂O → Ga–OH + H", "site": "a dangling bond on Ga, backed by three N", "place": "0.6 Å into the Al₀.₂₅Ga₀.₇₅N from interface 1, the metal face, (0001), of Al₀.₂₅Ga₀.₇₅N under SiO₂", "stack": "SiO₂ on the polar faces of Al₀.₂₅Ga₀.₇₅N", "series": ["a molecule that passivates one dangling bond and frees an H atom (at H155, a dangling bond on Ga, backed by three N) in a stack of SiO₂ on the polar faces of Al₀.₂₅Ga₀.₇₅N, by the molecule", "the step X• + H₂O → X–OH + H (X is the site's own atom), at the dangling bonds in a stack of SiO₂ on the polar faces of Al₀.₂₅Ga₀.₇₅N"], "model": "The clean cell has 266 atoms and is 11.5 × 11.5 Å in the plane. It repeats 12 Å of Al₀.₂₅Ga₀.₇₅N and 13 Å of amorphous SiO₂, with no vacuum. In the plane the Al₀.₂₅Ga₀.₇₅N has r²SCAN's lattice constant of GaN (a = 3.184 Å). About a quarter of each plane's cations are Al, at random, but its band edges are an ordered alloy's. The film is one small, fully bonded network of about 2.3 g/cm³, which stands in for the glass. Interface 1 has nine Ga–O and three Al–O bonds to the film. Interface 2 has seven N–Si and four N–Ga bonds to the film, with four Ga atoms in the film beside it. Both faces' bonding was chosen by counting electrons, to fill every bond and to offset the crystal's polarisation. The cell has one threefold Al atom and three threefold O atoms. The cell began with the bonds of a model of SiO₂ on the polar faces of GaN. That is one of 48 networks that were annealed by switching bonds under a model of springs, with six H atoms on chosen sorts of site. The learned potential PET-MAD relaxed the lowest, and r²SCAN chose among eight for a low energy, a clean gap, a small field in the channel and a usual density. The cell was aged until 47 anneals and pushes with PET-MAD proposed nothing that r²SCAN put 0.01 eV lower. r²SCAN then relaxed its atoms and its period. A real interface has many local structures, and this is only one.", "method": "Plane-wave PAW DFT in our DFT code, with waves that fade out about a cutoff of 510 eV and end at 561, the one k-point (¼, ¼, ¼) and 0.01 eV of Gaussian smearing. A model of springs sketched routes for this step, with its possible partners and the sides from which they meet. A learned potential followed those, and proposed 4 routes. The meta-GGA r²SCAN took a single point at each one's top, and relaxed the ends of each, with all atoms free in a fixed lattice. It ran a climbing-image nudged elastic band of five inner images on 3 of them, and the one with about the lowest top is given, with a preference for the named bonds and for low ends. The screened hybrid HSE06 then relaxed that route's ends and band again. The values in the double range-separated hybrid HISS and the long-range corrected hybrid LC-ωPBE are single points on HSE06's structures. The values in r²SCAN+rVV10 and the GGA RPBE are single points on r²SCAN's structures. The periodic images of each stage's fitted dipole are removed by this study's own model of layered dielectrics. Every functional's start, top and end were solved with a search for lower electronic states. This is one step at one site of one model, and another mechanism can be lower. The energies have no vibrations, tunnelling or temperature.", "known_errors": "Against 10 measured activation energies of H₂'s reaction with dangling bonds and of the H's loss, with zero-point terms, HSE06 was 0.35 eV off on average (16% of their size). That missed our marks, but beat predicting no change between like cases. The others' mean misses were: HISS 0.36 eV (17%), r²SCAN 0.39 eV (18%). At the Si and Ge of a channel, its barriers counted from H₂ in the gas were on average 0.33 eV too low (21%), and its energies to free an H atom 0.48 eV too high (18%). Some of the measured barriers count from H₂ dissolved in the oxide, which could move that first error by 0.1 eV (6%) either way. Those are all in Si, SiGe, SiC or SiO₂, and no other material's, passivant's or step's energy was checked. In 162 cases drawn at random, a wider search from another seed found a top over 0.1 eV lower in r²SCAN for 11, by up to 1.05 eV (65% of its barrier). In 124 cases, VASP's r²SCAN barrier on the same structures differed by 0.01 eV on average (0.9%). A site alone was relaxed once from the clean stack's structure, with no search for lower forms. ", "notes": ["In HSE06 and r²SCAN the H that is given off ends bonded to Ga149, and not as a free atom.", "In HSE06 the end lies under 0.03 eV below the top, and so is hardly a minimum.", "In r²SCAN the path passes a well of at least 0.23 eV, so it is more than one step, and only one of its tops was climbed.", "In r²SCAN another route's end, with the products placed otherwise, lies 0.52 eV under this one's, so the barrier from there is that much higher."], "conventions": "The reaction energy is the end's less the start's. Each is this route's own local minimum, with the reactants or the products side by side, and their lowest form can lie well under it. Atoms keep their numbers in the clean stack, but for added ones and the site's own H, which follow those, and z runs across the layers. Each near atom is given in one periodic image, so a bond may cross the cell's edge. An IAO charge is an atom's charge in our DFT code's intrinsic atomic orbitals.", "bonds_in_HSE06": {"broken": ["O267–H269"], "formed": ["Ga142–O154", "Ga149–O267", "Ga149–H269"]}, "barrier_eV": {"HSE06": 1.85, "HISS": 2.0, "LC-ωPBE": 1.91, "r²SCAN": 1.62, "r²SCAN+rVV10": 1.6, "RPBE": 1.45}, "reverse_barrier_eV": {"HSE06": 0.03, "HISS": 0.01, "LC-ωPBE": 0.0, "r²SCAN": 0.03, "r²SCAN+rVV10": 0.04, "RPBE": 0.04}, "reaction_energy_eV": {"HSE06": 1.82, "HISS": 1.99, "LC-ωPBE": 1.91, "r²SCAN": 1.58, "r²SCAN+rVV10": 1.56, "RPBE": 1.41}, "eV over the neutral dangling bond alone and H₂O in the gas": {"start": {"HSE06": -2.06, "HISS": -2.31, "LC-ωPBE": -2.21, "r²SCAN": -2.25, "r²SCAN+rVV10": -2.45, "RPBE": -1.27}, "top": {"HSE06": -0.21, "HISS": -0.3, "LC-ωPBE": -0.3, "r²SCAN": -0.63, "r²SCAN+rVV10": -0.85, "RPBE": 0.18}, "end": {"HSE06": -0.24, "HISS": -0.31, "LC-ωPBE": -0.3, "r²SCAN": -0.67, "r²SCAN+rVV10": -0.89, "RPBE": 0.14}}, "agreement_of_the_functionals": {"spread_of_the_barrier": "0.55 eV, or 30% of HSE06's barrier", "all_give_the_reaction_energy_one_sign": true}, "paths": {"HSE06": {"distance_along_it_angstrom": [0.0, 1.79, 2.05, 2.28, 4.01, 6.23, 7.62], "uncorrected_energy_eV": [0.0, 0.54, 0.5, 0.45, 0.45, 1.85, 1.82], "lengths_angstrom": {"Ga142–O154": [2.77, 2.74, 2.74, 2.73, 2.49, 2.16, 2.24], "Ga149–O267": [3.19, 3.36, 3.36, 3.37, 3.17, 2.81, 2.22], "Ga149–H269": [3.05, 2.76, 2.76, 2.77, 2.8, 1.82, 1.71], "O267–H269": [1.04, 0.97, 0.97, 0.98, 0.97, 2.28, 2.8]}}, "r²SCAN": {"distance_along_it_angstrom": [0.0, 0.22, 2.18, 3.41, 5.48, 6.53, 7.79], "uncorrected_energy_eV": [0.0, 0.0, 0.56, 0.33, 1.17, 1.62, 1.58], "lengths_angstrom": {"Ga142–O154": [2.7, 2.63, 2.64, 2.45, 2.18, 2.13, 2.18], "Ga149–O267": [3.18, 3.18, 3.35, 3.25, 2.8, 2.83, 2.25], "Ga149–H269": [3.05, 3.04, 2.78, 3.32, 1.87, 1.73, 1.68], "O267–H269": [1.05, 1.05, 0.98, 0.96, 1.2, 2.34, 2.74]}}}, "hydrogen's_vibrations_in_r²SCAN": {"moving_atoms_with_all_others_held": ["H269"], "harmonic_modes_per_cm": {"start": [1019, 1347, 2194], "top": [87, 506, 1061], "end": [389, 522, 1177]}, "note": "The top's unstable mode needs atoms that are held here, so it isn't among these, and the top's zero-point term keeps a mode too many.", "zero_point_energy_to_add_eV": {"barrier": {"H": -0.18, "D": -0.127}, "reverse_barrier": {"H": -0.027, "D": -0.019}, "reaction_energy": {"H": -0.153, "D": -0.108}}}, "rates": {"about": "Estimates as (kT/h) exp(−barrier/kT), with any zero-point term above, and with no entropy or tunnelling. They are for atoms that already lie as at that end, so the supply of a reactant isn't in them. A barrier under 0.15 eV has none, nor has a path with no top between its ends, or an end that is held or that lies over a dip. The isotope ratio is from the harmonic partition functions of the modes above. An error of 0.1 eV is a factor of 18 at 125 °C, and of 6 at 400 °C.", "forward at 125 °C": {"log10_per_second": {"HSE06": -8.2, "HISS": -10.1, "LC-ωPBE": -9.0, "r²SCAN": -5.3, "r²SCAN+rVV10": -5.1, "RPBE": -3.2}, "spread_in_decades": 6.9, "rate_over_that_with_D_for_every_moving_H": 3.1}, "forward at 400 °C": {"log10_per_second": {"HSE06": 0.6, "HISS": -0.5, "LC-ωPBE": 0.2, "r²SCAN": 2.4, "r²SCAN+rVV10": 2.5, "RPBE": 3.6}, "spread_in_decades": 4.1, "rate_over_that_with_D_for_every_moving_H": 1.6}}, "electrons_in_HSE06": {"gap of Al₀.₂₅Ga₀.₇₅N, eV": 3.72, "start": {"iao_charges": {"O267": -0.7, "H268": 0.4, "H269": 0.4, "Ga149": 0.61}, "hirshfeld_spins": {"Ga149": 0.53}, "localised orbitals over the valence edge of Al₀.₂₅Ga₀.₇₅N": [{"eV": 2.47, "spin": "up", "filling": 1.0, "largest_shares": {"Ga149": 0.49, "N135": 0.09, "N133": 0.08, "N123": 0.07}}]}, "top": {"iao_charges": {"O267": -0.8, "H268": 0.4, "H269": 0.14, "Ga149": 0.8}, "hirshfeld_spins": {"H269": 0.4, "Ga149": 0.17, "O267": 0.12, "O260": 0.07}, "localised orbitals over the valence edge of Al₀.₂₅Ga₀.₇₅N": [{"eV": 1.81, "spin": "down", "filling": 0.0, "largest_shares": {"H269": 0.45, "Ga149": 0.11, "O267": 0.1}}]}, "end": {"iao_charges": {"O267": -0.76, "H268": 0.42, "H269": 0.11, "Ga149": 0.79}, "hirshfeld_spins": {"H269": 0.34, "N133": 0.27, "Ga149": 0.14}, "localised orbitals over the valence edge of Al₀.₂₅Ga₀.₇₅N": [{"eV": 2.0, "spin": "down", "filling": 0.0, "largest_shares": {"H269": 0.39, "N133": 0.23, "Ga149": 0.09}}]}}, "ends_in_HSE06": {"start": [{"atom": "O267", "bonds_angstrom": {"H268": 0.986, "H269": 1.038, "Al141": 1.806}, "bond_angles_degrees": [109.0, 113.6, 128.6]}, {"atom": "H268", "bonds_angstrom": {"O267": 0.986}}, {"atom": "H269", "bonds_angstrom": {"O267": 1.038}}, {"atom": "Ga149", "bonds_angstrom": {"N133": 2.001, "N123": 2.029, "N135": 2.035}, "bond_angles_degrees": [104.8, 107.9, 107.9]}], "end": [{"atom": "O267", "bonds_angstrom": {"H268": 0.962, "Al141": 1.835, "Ga149": 2.217}, "bond_angles_degrees": [88.8, 108.9, 122.1]}, {"atom": "H268", "bonds_angstrom": {"O267": 0.962}}, {"atom": "H269", "bonds_angstrom": {"Ga149": 1.713}}, {"atom": "Ga149", "bonds_angstrom": {"H269": 1.713, "N123": 1.926, "N135": 1.961, "N133": 2.097, "O267": 2.217}}]}, "near_atoms_in_HSE06_angstrom": {"start": {"H269": [1.86, -1.49, 0.06], "Ga149": [-0.15, 0.04, -1.63], "O260": [-0.36, -1.08, 1.77], "H268": [3.18, -0.57, 0.62], "O267": [2.56, -0.74, -0.13], "Si201": [-0.44, -2.44, 0.85], "O152": [0.88, -2.52, -0.1], "N135": [0.3, 1.9, -2.32], "N133": [-1.96, -0.44, -2.33], "N123": [1.2, -1.19, -2.51], "O247": [-1.8, -2.47, 0.04], "O241": [-2.84, 1.26, 0.08], "Al141": [2.89, -0.69, -1.91], "Ga148": [0.74, -2.98, -1.89], "Ga146": [-2.31, -2.27, -1.7], "Ga142": [2.11, 2.37, -2.01], "Ga147": [-3.24, 0.88, -1.68], "O223": [3.01, 1.94, 2.49], "N126": [3.38, 1.04, -2.47], "O154": [4.08, 1.94, -0.12], "Si178": [4.24, 1.6, 1.47], "Ga120": [0.28, 1.86, -4.33], "Ga108": [1.17, -1.19, -4.41], "O219": [4.36, -0.02, 1.6], "N104": [-0.18, 0.09, -4.96], "O259": [4.19, -2.49, 1.9], "N125": [4.23, -1.92, -2.34], "H156": [3.81, -3.87, -0.18], "O229": [-5.41, -1.5, 0.28], "Si197": [5.33, -1.34, 1.7]}, "top, those over 0.1 Å from the start": {"H269": [0.0, 0.0, 0.0], "Ga149": [-0.06, 0.01, -1.82], "H268": [1.94, -0.89, 0.3], "O267": [2.26, -0.16, -0.24], "N135": [0.4, 1.87, -2.21], "Ga142": [2.27, 2.33, -1.74], "O154": [3.83, 2.12, -0.25], "Si178": [4.11, 1.69, 1.34], "O219": [4.56, 0.16, 1.42], "O259": [4.08, -2.34, 1.89], "Si197": [5.28, -1.26, 1.65]}, "end, those over 0.1 Å from the start": {"H269": [-0.92, 0.13, -0.29], "Ga149": [0.05, 0.04, -1.71], "H268": [1.72, -0.32, 0.37], "O267": [1.88, 0.14, -0.46], "N135": [0.4, 1.89, -2.25], "Al141": [2.81, -0.63, -1.84], "Ga142": [2.26, 2.33, -1.74], "O154": [3.89, 2.13, -0.23], "Si178": [4.13, 1.64, 1.35], "O219": [4.37, 0.05, 1.35], "O259": [4.09, -2.42, 1.89], "N125": [4.18, -1.89, -2.24], "Si197": [5.24, -1.29, 1.64]}}, "other_routes_in_r²SCAN": ["Its top lies 0.05 eV over the given one's.", "Its top lies 0.13 eV over the given one's."], "run_times": ["r²SCAN relaxation in our DFT code (266 atoms): 43 s on 16 vCPUs (AMD EPYC).", "r²SCAN single point with a search for lower states in our DFT code, 2 runs (265 to 266 atoms): 146 to 180 s each on 16 vCPUs (AMD EPYC).", "sketches of the reaction's routes from a model of springs: 5 s on 2 vCPUs (AMD EPYC).", "searches for saddles and their ends with a learned potential, and not DFT (268 atoms): 138 s on one shared H100.", "r²SCAN single point in our DFT code, 4 runs (268 atoms): 130 to 206 s each on 16 vCPUs (AMD EPYC, AMD EPYC 9755, Intel Xeon).", "r²SCAN relaxation of a reaction's end in our DFT code, 9 runs (265 to 268 atoms): 196 to 744 s each on 16 vCPUs (AMD EPYC 9755, AMD EPYC 9R45, Intel Xeon, Intel Xeon 6975P-C, Intel Xeon Platinum 8488C).", "r²SCAN elastic band in our DFT code, 3 runs (268 atoms): 1,856 to 8,339 s each on 32 vCPUs (AMD EPYC, Intel Xeon).", "r²SCAN single point with a search for lower states in our DFT code, 3 runs (268 atoms): 14 to 15 s each on one H100.", "HSE06 relaxation in our DFT code (266 atoms): 25 s on one H100.", "HSE06 single point with a search for lower states in our DFT code (266 atoms): 35 s on one H200.", "HSE06 relaxation of a reaction's end in our DFT code, 2 runs (268 atoms): 22 to 25 s each on one H100.", "HSE06 elastic band in our DFT code (268 atoms): 314 s on one H100.", "HSE06 single point with a search for lower states in our DFT code, 4 runs (265 to 268 atoms): 869 to 1,179 s each on 32 vCPUs (AMD EPYC, Intel Xeon).", "HSE06 relaxation of a reaction's end in our DFT code (265 atoms): 609 s on 32 vCPUs (Intel Xeon).", "HISS single point with a search for lower states in our DFT code, 4 runs (265 to 268 atoms): 807 to 2,392 s each on 32 vCPUs (AMD EPYC, Intel Xeon).", "HISS single point with a search for lower states in our DFT code (266 atoms): 73 s on one H100.", "RPBE single point with a search for lower states in our DFT code, 3 runs (268 atoms): 13 s each on one H100.", "RPBE single point with a search for lower states in our DFT code, 2 runs (265 to 266 atoms): 142 to 145 s each on 16 vCPUs (AMD EPYC).", "r²SCAN+rVV10 single point with a search for lower states in our DFT code, 3 runs (268 atoms): 15 s each on one H100.", "r²SCAN+rVV10 single point with a search for lower states in our DFT code, 2 runs (265 to 266 atoms): 160 to 434 s each on 16 vCPUs (AMD EPYC, Intel Xeon).", "LC-ωPBE single point with a search for lower states in our DFT code, 4 runs (265 to 268 atoms): 1,734 to 6,148 s each on 32 vCPUs (AMD EPYC, Intel Xeon).", "LC-ωPBE single point with a search for lower states in our DFT code (266 atoms): 67 s on one H200.", "r²SCAN displacements of hydrogen in our DFT code, 3 runs (268 atoms): 353 to 821 s each on 16 vCPUs (AMD EPYC, Intel Xeon)."]}